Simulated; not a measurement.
{"formula": "Ca3Zn9Ga2", "space_group": "Immm", "property": "relaxed structure and formation energy", "method": {"name": "r²SCAN", "program": "dft", "known_error": "On alloys and other crystals with few anions or none in our tests, it missed measured formation enthalpies by 0.05 eV per atom and volumes by 1.5% on average. Its competing phases and elements may have used any of our builds. Put on one zero, their energies agreed within 0.13 meV per atom in nine of ten, but about one magnetic run in fifty ended in another state."}, "notes": ["A learned potential took the relaxation's first steps, and DFT finished it. No distortion of lower symmetry was looked for, except any that an order of spins or orbitals brings, so the crystal may be unstable against one.", "The hull is built from a list of measured and predicted phases of these elements, in the same method. Most of those were relaxed by a learned potential and then loosely by DFT, which in a few left the potential's cell as it was.", "The states at the Fermi level are averaged over about 0.1 eV.", "A label such as Ca1 counts that element's sites, in the structure's order.", "The formation energy is relative to fcc Ca, hcp Zn and α-Ga.", "Our list of phases has no other structure of this formula, so none was compared."], "structure": {"cell": {"a": 4.279, "b": 9.375, "c": 12.753}, "sites": [["Ca", "2a", 0, 0, 0], ["Ca", "4i", 0, 0, 0.3031], ["Zn", "2d", 0.5, 0, 0.5], ["Zn", "8l", 0, 0.2811, 0.1324], ["Zn", "8l", 0, 0.3619, 0.3333], ["Ga", "4h", 0, 0.2053, 0.5]], "relaxed_in": "r²SCAN", "before_relaxation": {"source": "a calculated one from the Alexandria database", "space_group": "Immm", "cell": {"a": 4.318, "b": 9.555, "c": 12.904}, "sites": [["Ca", "2a", 0, 0, 0], ["Ca", "4i", 0, 0, 0.3051], ["Zn", "2d", 0.5, 0, 0.5], ["Zn", "8l", 0, 0.2824, 0.132], ["Zn", "8l", 0, 0.3632, 0.3324], ["Ga", "4h", 0, 0.2085, 0.5]]}}, "values": {"formation_energy_eV_per_atom": -0.292, "energy_above_hull_meV_per_atom": 52, "cohesive_energy_eV_per_atom": 2.09, "band_gap_eV": 0.0, "states_at_fermi_level_per_eV_per_atom": 0.34, "unenhanced_sommerfeld_coefficient_mJ_per_K2_per_mol_of_atoms": 0.8, "density_g_per_cm3": 5.51, "volume_Å3_per_atom": 18.27, "magnetic_order": "none", "dimensions_of_bonding": 3, "is_polar": false, "nearest_neighbours_Å": {"Zn–Zn": 2.56, "Zn–Ga": 2.58, "Ca–Zn": 3.05}, "neighbours": {"Ca1": "12 Zn (4 at 3.13 and 8 at 3.28 Å) and 4 Ga at 3.49 Å", "Ca2": "14 Zn at 3.05 to 3.42 Å and 2 Ga at 3.16 Å", "Zn1": "4 Zn at 2.66 Å, 4 Ga at 2.88 Å and 4 Ca at 3.30 Å [cuboctahedron]", "Zn2": "4 Zn (2 at 2.56, 1 at 2.66 and 1 at 2.67 Å), 2 Ga at 2.73 Å and 4 Ca (2 at 3.08, 1 at 3.13 and 1 at 3.42 Å) [1 more Zn at 3.38 Å]", "Zn3": "4 Zn (2 at 2.56, 1 at 2.59 and 1 at 2.67 Å), 1 Ga at 2.58 Å and 5 Ca (2 at 3.05, 2 at 3.28 and 1 at 3.41 Å)", "Ga": "8 Zn (2 at 2.58, 4 at 2.73 and 2 at 2.88 Å) and 4 Ca (2 at 3.16 and 2 at 3.49 Å)"}, "shortest_distances_of_other_pairs_Å": {"Ga–Ga": 3.85, "Ca–Ca": 3.87}, "lowest_mixture_of_other_formulas": [{"formula": "CaZn5", "space_group": "P6/mmm", "share_of_atoms": 0.714, "formation_energy_eV_per_atom": -0.263, "structure_is_from": "the Materials Project"}, {"formula": "Ca2ZnGa3", "space_group": "Cm", "share_of_atoms": 0.286, "formation_energy_eV_per_atom": -0.546, "structure_is_from": "the Materials Project"}], "energy_above_that_mixture_meV_per_atom": 52}, "notes_on_the_results": {"notes": ["No lower state came from starting with parallel spins."]}, "run_times": {"relaxation_and_ground_state": ["The learned potential PET-MAD, first guess at the structure, which DFT may not use (14 atoms): 13 s on 4 vCPUs (AMD EPYC).", "r²SCAN single point, 2 runs (14 atoms): 19 s (40 k-points, spin-polarised) and 20 s (135 k-points, light settings) on 4 vCPUs.", "r²SCAN single point, 3 runs (14 atoms): from 9 s (135 k-points, spin-polarised, light settings) to 14 s (400 k-points) on 16 vCPUs (AMD EPYC), summing to 35 s.", "r²SCAN relaxation, 2 runs (14 atoms, 5 steps): 13 s (144 k-points) and 13 s (400 k-points) on 16 vCPUs (AMD EPYC).", "r²SCAN single point with band energies (14 atoms, 189 k-points, bands at 166 k-points): 25 s on 16 vCPUs (AMD EPYC).", "Together these used 26 vCPU-minutes."]}}